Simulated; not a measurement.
{"step": "Zr(CH3CH(CH2)CH3)I3* → ZrI3* + CH3CH(CH2)CH3*", "abbreviations": {"CH3CH(CH2)CH3": "isobutyl, C4H9"}, "face": "D0₂₃-ZrAl₃(110)", "about": "Part of a network of reactions for the thermal atomic layer deposition of ZrAl3 on itself. The slab was cut from the crystal at rev-vdW-DF2's lattice (a = 4.007, c = 17.296 Å), and is 8.6 Å thick, with its lowest 57% of atoms held and Al outermost. In rev-vdW-DF2 it had the lowest surface energy of 26 endings of 5 low-index faces that aren't polar, each in its smallest cell, at chemical potentials midway between those of the film's equilibria with its two neighbouring solids. In rev-vdW-DF2's tests of this slab with Cl, CO and an adatom, a finer k-mesh than the energies' moved an energy of adsorption by up to 0.03 eV (1.9%), a wider cell (where the site was the same) by 0.01 eV (0.7%), and more held layers by 0.05 eV (3.6%), where the percentages are of those energies' mean size. The film is taken to be this form of the crystal, though it may grow in another, or be amorphous.", "method": "Plane-wave PAW DFT in our DFT code. rev-vdW-DF2 made the structures and vibrations, from starts that learned potentials proposed, and r²SCAN+rVV10, optB88-vdW and RPBE are single points on those structures. optB88-vdW is close kin to rev-vdW-DF2, so their agreement shows little, and RPBE has no dispersion, so it binds large fragments too weakly. A star marks what is adsorbed. Each fragment is alone in its cell on a clean face, where a film that grows is crowded and rough. Energies are electronic, with no zero-point energy unless they say so. The slab is Al66Zr18, with its lowest 48 atoms held, in a cell of 1.47 nm² by 27.5 Å, with a dipole correction. Its k-mesh is 2×2 shifted for structures and 3×3 shifted for energies, which are extrapolated from a Gaussian smearing of 0.2 eV. Each energy had a search for lower electronic states. rev-vdW-DF2's also tested for a magnet, and the other methods have spin only where it found one. Wavenumbers are with the slab held still, so by the reduced mass the stretch of a bond to one of its atoms is too low, by up to about half where that atom is much the lighter. Reactants and products are each at their lowest found, and apart, from runs that aren't among those timed here. Atoms count as bonded within 1.22 times the sum of their covalent radii plus 0.1 Å, and hollows of different stacking aren't told apart.", "search": "The learned potential PET-MAD began 18 scans and 40 guesses with the bonds half made, and refined the lowest, which it also tried at 24 other places. Another learned potential climbed from 32 copies of the lowest tops. DFT tried 3 of the lowest paths, and a lower one may exist. Moves between sites and conformers are taken to be faster than the step. One calculator jumped between all these structures, which is the likely cause of any warning on its trajectory's energy.", "known_errors": ["Against 15 barriers of small molecules on Ru, Rh, Ir and NiAl, derived from measurements (three are those of functionals that match molecular beams, one of them RPBE), the mean absolute error was 0.41 eV (46% of the mean size) in rev-vdW-DF2, 0.50 (55%) in r²SCAN+rVV10, 0.35 (39%) in optB88-vdW and 0.16 (18%) in RPBE. On average rev-vdW-DF2 put the 7 from the gas 0.56 eV (77%) too low, the 5 splittings on the surface 0.29 eV (31%) too low and the 3 recombinations 0.28 eV (22%) too high. In rev-vdW-DF2, 29 differences between them of over 0.2 eV (0.87 on average) were 58% off, and 86% had the right sign. So rev-vdW-DF2 missed our pass mark (0.2 eV and 25%, with differences under 50% off and 85% right in sign). RPBE met it. Trends between faces are barely tested. No measured case had a halogen, a precursor or a large ligand, or was on Mo or a silicide.", "In all 26 whole reactions that were checked against tabulated enthalpies (of metal halides, carbonyls and RuO₄), all four methods put the way from the gaseous precursor to the film too far uphill, by a mean 1.6 to 1.9 eV a molecule (47% to 57% of the mean size). Their spread doesn't show this error, and how it's shared among the steps is unknown.", "A random 162 steps were searched again on PET-MAD alone, about three times as hard and from another seed. In rev-vdW-DF2 its top was over 0.1 eV lower (about 14% of a typical barrier) in 24, and that much higher in 11. Only 10 of the lower ones were converged saddles that lead to the products, and those were at most 0.5 eV lower.", "As a test of the program alone, VASP made r²SCAN+rVV10 single points on the same structures for 1099 steps of smaller fragments without spin. Its barriers differed from our DFT code's by a mean 0.004 eV (0.6% of their mean size), and by at most 0.03."], "outcome": "The top is a saddle that was converged on DFT's forces, with a negative curvature along its mode. DFT relaxations from its two sides gave the structures before and after it. Those could stop at 0.05 eV/Å, so either may be a shelf and no true minimum.", "top_above_the_reactants_eV": {"rev-vdW-DF2": 0.63, "r²SCAN+rVV10": 0.71, "optB88-vdW": 0.55, "RPBE": 0.42, "range": "0.29 eV, 50% of their mean size (0.16 eV without RPBE)"}, "reaction_energy_eV": {"rev-vdW-DF2": 0.17, "r²SCAN+rVV10": 0.23, "optB88-vdW": 0.14, "RPBE": -0.25, "range": "0.48 eV, 243% of their mean size (0.09 eV without RPBE)", "signs": "differ, but only by RPBE's"}, "rates": {"about": "By transition-state theory, at kT/h over the highest in free energy of the top and the two sides, with no tunnelling, diffusion or count of equivalent paths. Where two fragments meet, a constant is per site, and is to be multiplied by both coverages. The adsorbate's atoms vibrate harmonically on a rigid slab, with imaginary modes and those under 50 cm⁻¹ raised to that, which understates the entropy of what is loosely bound.", "°C": [200, 300, 400], "forward": {"rev-vdW-DF2_zero_point_change_to_the_top_eV": -0.01, "rev-vdW-DF2_prefactor_over_the_top_at_300_°C_per_s": "8.7e+12", "log10_rate_constant_per_s": {"rev-vdW-DF2": [6.4, 7.5, 8.4], "r²SCAN+rVV10": [5.5, 6.8, 7.7], "optB88-vdW": [7.2, 8.2, 8.9], "RPBE": [8.6, 9.4, 9.9], "range": [3.1, 2.6, 2.2], "range_without_RPBE": [1.7, 1.4, 1.2]}}, "backward": {"rev-vdW-DF2_zero_point_change_to_the_top_eV": 0.01, "rev-vdW-DF2_prefactor_over_the_top_at_300_°C_per_s": "7.4e+11", "log10_rate_constant_per_s": {"rev-vdW-DF2": [6.9, 7.8, 8.4], "r²SCAN+rVV10": [6.6, 7.5, 8.2], "optB88-vdW": [7.4, 8.2, 8.7], "RPBE": [4.7, 5.9, 6.8], "range": [2.7, 2.3, 1.9], "range_without_RPBE": [0.8, 0.7, 0.5]}}}, "in_rev-vdW-DF2": {"apart": {"Zr(CH3CH(CH2)CH3)I3*": "Zr to 4 Al and 1 Zr; C to 1 Al; I to 1 Al (×3)", "ZrI3*": "Zr to 5 Al; I to 1 Al (×3)", "CH3CH(CH2)CH3*": "C to 1 Al"}, "along_the_path": {"before": {"eV_against_the_top_on_the_structures_mesh": -0.39, "parting_Zr1–C2_Å": 2.65, "bonded": "Zr to 5 Al; C to 1 Al; I to 1 Al (×3)"}, "top": {"eV_against_the_top_on_the_structures_mesh": 0.0, "parting_Zr1–C2_Å": 4.0, "bonded": "Zr to 3 Al and 1 Zr; C to 1 Al; I to 1 Al (×3)"}, "after": {"eV_against_the_top_on_the_structures_mesh": -0.34, "parting_Zr1–C2_Å": 5.07, "bonded": "Zr to 4 Al and 1 Zr; C to 1 Al; I to 1 Al (×2)"}}, "at_the_top": {"bonds_to_the_slab_Å": {"Zr1–Al(s)": [2.75, 2.92, 3.03], "Zr1–Zr(s)": [3.32], "C2–Al(s)": [2.03], "I15–Al(s)": [2.9], "I16–Al(s)": [2.9], "I17–Al(s)": [2.9]}, "own_bonds_Å": {"C2–C5": 1.53, "C5–C7": 1.52, "C5–C11": 1.53, "Zr1–I15": 2.87, "Zr1–I16": 2.91, "Zr1–I17": 2.88}, "bader_charge_e": "not given, as its basins were doubtful", "work_function_eV": {"clean": 4.21, "with_it": 4.38}, "d_band_centre_of_the_bonded_atoms_when_clean_eV": 1.24, "largest_move_of_a_slab_atom_Å": 0.31, "wavenumbers_cm-1": "18i 26 31 38 46 50 54 58 66 73 75 93 118 151 153 158 178 239 248 305 382 400 544 590 807 891 943 944 996 1038 1116 1157 1173 1263 1282 1342 1359 1379 1427 1430 1442 1449 2559 2915 2925 2927 2972 2979 2990 2995 3007", "structure_Å": "Zr1 0.00 0.00 1.46; C2 -0.33 -3.89 2.33; H3 0.69 -4.04 2.72; H4 -0.65 -2.90 2.69; C5 -1.27 -4.97 2.87; H6 -2.09 -5.16 2.11; C7 -0.54 -6.28 3.09; H8 -1.22 -7.10 3.36; H9 0.21 -6.17 3.89; H10 0.00 -6.59 2.17; C11 -2.02 -4.53 4.14; H12 -2.60 -3.61 3.96; H13 -1.30 -4.31 4.94; H14 -2.70 -5.31 4.49; I15 0.71 2.53 2.62; I16 -2.59 -0.54 2.67; I17 2.16 -1.24 2.91; Zr(s) 1.31 0.70 -1.51; Al(s) -0.66 -1.35 -1.16; Al(s) 1.91 -1.71 0.06; Al(s) -1.36 1.38 -0.49; Al(s) -0.22 -3.79 0.31; Al(s) 0.71 3.30 -0.17; Al(s) -3.22 -0.74 -0.15"}}, "run_times": ["a search for a fragment's poses with the learned potential PET-MAD (101 atoms): 752 s on 16 vCPUs (AMD EPYC).", "a search for a step's saddles with the learned potential PET-MAD (101 atoms): 1,734 s on 16 vCPUs (AMD EPYC).", "rev-vdW-DF2 search for a saddle and its ends in our DFT code, with the learned potential PET-MAD choosing the steps, 2 runs (101 atoms): 861 to 1,697 s each on 16 vCPUs (AMD EPYC, Intel Xeon).", "rev-vdW-DF2 relaxation of a slab in our DFT code (84 atoms): 34 s on 16 vCPUs (Intel Xeon).", "rev-vdW-DF2 single point on a slab in our DFT code, with a search for lower electronic states, 3 runs (84 to 101 atoms): 20 to 343 s each on 16 vCPUs (AMD EPYC).", "r²SCAN+rVV10 single point on a slab in our DFT code, with a search for lower electronic states, 2 runs (84 to 101 atoms): 112 to 383 s each on 16 vCPUs (AMD EPYC, Intel Xeon).", "optB88-vdW single point on a slab in our DFT code, with a search for lower electronic states, 2 runs (84 to 101 atoms): 54 to 71 s each on 16 vCPUs (AMD EPYC).", "RPBE single point on a slab in our DFT code, with a search for lower electronic states, 2 runs (84 to 101 atoms): 30 to 84 s each on 16 vCPUs (AMD EPYC, Intel Xeon).", "searches for saddles and their ends with a learned potential, and not DFT (101 atoms): 13 s on one shared H100.", "rev-vdW-DF2 force constants of an adsorbate by finite differences in our DFT code, 3 runs (101 atoms): 467 to 1,030 s each on 16 vCPUs (AMD EPYC, Intel Xeon)."]}